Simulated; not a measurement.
{"formula": "BaGeO3", "space_group": "P-1", "property": "relaxed structure and formation energy", "method": {"name": "r²SCAN", "program": "dft", "known_error": "On oxides and halides in our tests, it missed measured formation enthalpies by 0.07 eV per atom and volumes by 1% on average. Its competing phases and elements may have used any of our builds. Put on one zero, their energies agreed within 0.13 meV per atom in nine of ten, but about one magnetic run in fifty ended in another state."}, "notes": ["A learned potential took the relaxation's first steps, and DFT finished it. No distortion of lower symmetry was looked for, except any that an order of spins or orbitals brings, so the crystal may be unstable against one.", "The hull is built from a list of measured and predicted phases of these elements, in the same method. Most of those were relaxed by a learned potential and then loosely by DFT, which in a few left the potential's cell as it was.", "A label such as Ba1 counts that element's sites, in the structure's order.", "The formation energy is relative to bcc Ba, diamond Ge and O₂ molecules.", "The gap in r²SCAN is typically 20 to 30% too narrow, by our tests."], "structure": {"cell": {"a": 9.029, "b": 10.393, "c": 11.638, "alpha": 106.03, "beta": 90.24, "gamma": 102.19}, "sites": [["Ba", "2i", 0.0635, 0.3537, 0.1533], ["Ba", "2i", 0.1083, 0.3522, 0.5194], ["Ba", "2i", 0.2488, 0.0034, 0.0091], ["Ba", "2i", 0.2485, 0.9963, 0.506], ["Ba", "2i", 0.4127, 0.6509, 0.3406], ["Ba", "2i", 0.4219, 0.6547, 0.9813], ["Ge", "2i", 0.0036, 0.0068, 0.7512], ["Ge", "2i", 0.1007, 0.7138, 0.2146], ["Ge", "2i", 0.237, 0.2899, 0.8577], ["Ge", "2i", 0.2594, 0.7122, 0.7088], ["Ge", "2i", 0.4038, 0.2894, 0.3529], ["Ge", "2i", 0.4965, 0.9915, 0.7486], ["O", "2i", 0.0003, 0.9176, 0.8558], ["O", "2i", 0.0376, 0.0815, 0.3974], ["O", "2i", 0.0901, 0.3786, 0.8416], ["O", "2i", 0.0904, 0.6157, 0.6316], ["O", "2i", 0.1192, 0.876, 0.1856], ["O", "2i", 0.1267, 0.7322, 0.3665], ["O", "2i", 0.1807, 0.1279, 0.7467], ["O", "2i", 0.2204, 0.6154, 0.1371], ["O", "2i", 0.2459, 0.7412, 0.862], ["O", "2i", 0.2508, 0.2649, 0.9983], ["O", "2i", 0.2824, 0.3849, 0.3202], ["O", "2i", 0.3198, 0.874, 0.6795], ["O", "2i", 0.3721, 0.259, 0.4908], ["O", "2i", 0.3882, 0.1295, 0.241], ["O", "2i", 0.4035, 0.6189, 0.6512], ["O", "2i", 0.4075, 0.3895, 0.8348], ["O", "2i", 0.4585, 0.9185, 0.3547], ["O", "2i", 0.4978, 0.0815, 0.8968]], "relaxed_in": "r²SCAN", "before_relaxation": {"source": "a calculated one from the Alexandria database", "space_group": "P-1", "cell": {"a": 9.148, "b": 10.541, "c": 11.8, "alpha": 106.04, "beta": 90.2, "gamma": 102.18}, "sites": [["Ba", "2i", 0.0652, 0.3524, 0.155], ["Ba", "2i", 0.106, 0.3514, 0.5174], ["Ba", "2i", 0.2488, 0.0035, 0.0092], ["Ba", "2i", 0.2487, 0.9962, 0.5061], ["Ba", "2i", 0.4157, 0.6508, 0.3387], ["Ba", "2i", 0.4195, 0.656, 0.9834], ["Ge", "2i", 0.0043, 0.0098, 0.7519], ["Ge", "2i", 0.1001, 0.713, 0.2153], ["Ge", "2i", 0.2367, 0.2909, 0.859], ["Ge", "2i", 0.2596, 0.7114, 0.7091], ["Ge", "2i", 0.4038, 0.2903, 0.3537], ["Ge", "2i", 0.4962, 0.9892, 0.748], ["O", "2i", 0.0006, 0.9203, 0.8559], ["O", "2i", 0.0365, 0.0788, 0.3964], ["O", "2i", 0.09, 0.3799, 0.8426], ["O", "2i", 0.0914, 0.6144, 0.6318], ["O", "2i", 0.1192, 0.8741, 0.1838], ["O", "2i", 0.1266, 0.7338, 0.3671], ["O", "2i", 0.1815, 0.1301, 0.7458], ["O", "2i", 0.2202, 0.6142, 0.1396], ["O", "2i", 0.2447, 0.7415, 0.862], ["O", "2i", 0.2503, 0.2634, 0.9982], ["O", "2i", 0.2834, 0.3867, 0.3217], ["O", "2i", 0.3194, 0.8727, 0.6783], ["O", "2i", 0.3711, 0.2592, 0.4909], ["O", "2i", 0.3876, 0.1307, 0.2409], ["O", "2i", 0.4037, 0.6181, 0.6515], ["O", "2i", 0.4072, 0.3916, 0.838], ["O", "2i", 0.4599, 0.9201, 0.3547], ["O", "2i", 0.4982, 0.0793, 0.8959]]}}, "values": {"formation_energy_eV_per_atom": -2.496, "energy_above_hull_meV_per_atom": 6, "cohesive_energy_eV_per_atom": 5.38, "band_gap_eV": 4.15, "gap_is_direct": true, "least_direct_gap_eV": 4.15, "density_g_per_cm3": 5.02, "volume_Å3_per_atom": 17.06, "magnetic_order": "none", "dimensions_of_bonding": 3, "is_polar": false, "nearest_neighbours_Å": {"Ge–O": 1.72, "Ba–O": 2.56}, "neighbours": {"Ba1": "7 O (6 at 2.59 to 2.85 and 1 at 3.35 Å) [1 more O at 3.71 Å]", "Ba2": "7 O (6 at 2.63 to 2.86 and 1 at 3.41 Å) and 1 Ge at 3.37 Å [1 more O at 3.69 Å]", "Ba3 and Ba4": "8 O at 2.69 to 2.93 Å [more O from 3.69 Å]", "Ba5 and Ba6": "6 O at 2.56 to 2.89 Å [more O from 3.57 Å]", "Ge1, Ge2, Ge3, Ge4, Ge5 and Ge6": "4 O at 1.72 to 1.83 Å [GeO₄ tetrahedron, angles 101 to 120°]", "O1, O2, O4, O6, O8, O9, O10, O11, O13, O16, O17 and O18": "1 Ge at 1.72 to 1.73 Å and 3 Ba at 2.56 to 2.93 Å", "O3 and O15": "2 Ge at 1.80 to 1.81 Å (120 to 121° apart) and 1 Ba at 3.35 to 3.41 Å", "O5, O7, O12 and O14": "2 Ge at 1.78 to 1.83 Å (121 to 122° apart) and 1 Ba at 2.80 to 2.89 Å"}, "shortest_distances_of_other_pairs_Å": {"Ge–Ge": 3.13, "Ba–Ba": 3.9}, "lowest_mixture_of_other_formulas": [{"formula": "Ba2GeO4", "space_group": "P2_1/c", "share_of_atoms": 0.6, "formation_energy_eV_per_atom": -2.717, "structure_is_from": "the Materials Project"}, {"formula": "BaGe4O9", "space_group": "P321", "share_of_atoms": 0.4, "formation_energy_eV_per_atom": -2.097, "structure_is_from": "the Materials Project"}], "energy_above_that_mixture_meV_per_atom": -27}, "measured": ["Measured on BaGeO3 (hexagonal): density 4.73 g/cm³."], "notes_on_the_results": {"notes": ["Through their 7 O, Ba1 and Ba2 each share edges with 4 Ba and 2 Ge, and corners with 4 Ba and 4 Ge. Through their 8 O, Ba3 and Ba4 each share edges with 6 Ba and 2 Ge, and corners with 6 Ge. Through their 6 O, Ba5 and Ba6 each share edges with 4 Ba and 1 Ge, and corners with 4 Ba (Ba–O–Ba 113 to 130°) and 4 Ge. Through their 4 O, Ge1, Ge2, Ge4 and Ge6 each share edges with 2 Ba, and corners with 4 Ba and 2 Ge (Ge–O–Ge 120 to 122°). Through their 4 O, Ge3 and Ge5 each share an edge with 1 Ba, and corners with 6 Ba and 2 Ge (Ge–O–Ge 120 to 122°).", "The crystal lies 6 meV per atom above another structure of this formula, one from OQMD in space group C2/c. That structure has a formation energy of −2.502 eV per atom and 18.3 Å³ per atom, and is listed with 30 atoms in its primitive cell. On its own mesh of k-points, that structure's gap is 4.3 eV in r²SCAN.", "Another structure of this formula, one from the Materials Project in space group P2_12_12_1, lies 9 meV per atom above the crystal.", "No moments survive from a start with parallel spins.", "The band gap is direct, at Γ."]}, "run_times": {"relaxation_and_ground_state": ["The learned potential PET-MAD, first guess at the structure, which DFT may not use (60 atoms): 30 s on 4 vCPUs (AMD EPYC).", "r²SCAN single point, 2 runs (60 atoms): 22 s (12 k-points, spin-polarised) and 41 s (45 k-points) on 16 vCPUs (AMD EPYC).", "r²SCAN relaxation (60 atoms, 12 k-points, 6 steps): 33 s on 16 vCPUs (AMD EPYC).", "r²SCAN single point with band energies, 2 runs (60 atoms, 12 k-points): 21 s (bands at 7 k-points) and 80 s (bands at 76 k-points) on 16 vCPUs (AMD EPYC).", "Together these used 55 vCPU-minutes."]}}